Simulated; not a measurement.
{"formula": "AuSn", "space_group": "Fm-3m", "property": "Mössbauer parameters", "of": {"nucleus": "119Sn"}, "method": {"name": "r²SCAN", "program": "dft", "known_error": "In our tests its isomer shifts missed 27 measured ones by 0.12 mm/s on average, and its splittings were typically a quarter off, and too large for tin(II)."}, "notes": ["The parameters are for atoms at rest. Velocities are for the γ ray of 23.87 keV.", "The isomer shift is against CaSnO₃ or SnO₂, from the density at the nucleus by a straight line that is fitted to the measured shifts of 27 sites. How well it ranks similar crystals hasn't been tested.", "The values leave out spin–orbit coupling."], "values": {"sites": {"Sn": {"isomer_shift_mm_per_s": 2.4, "quadrupole_splitting_mm_per_s": 0}}}, "structure": {"cell": {"a": 5.692}, "sites": [["Au", "4a", 0, 0, 0], ["Sn", "4b", 0.5, 0.5, 0.5]], "relaxed_in": "r²SCAN", "starting_structure": "a calculated one from the Open Quantum Materials Database"}, "ground_state": {"method": "r²SCAN", "program": "dft", "energy_above_hull_meV_per_atom": 43, "magnetic_order": "none"}, "notes_on_the_results": {"notes": ["By Löwdin's projections, Sn's valence shell holds 1.74 s and 2.56 p electrons. These counts move charge from anions to cations, so they compare only between sites with like neighbours, and to about 0.03 electron. In a few test crystals an s electron was worth about +3.6 mm/s of shift, and a p electron −0.4.", "The remaining notes are on the crystal's structure and ground state.", "The crystal lies 43 meV per atom above another structure of this formula, a measured one (COD 1510301) in space group P6_3/mmc."]}, "run_times": {"this_property": ["r²SCAN single point with electric field gradients, 2 runs (2 atoms): 3 s (20×20×20 k-mesh) and 5 s (28×28×28 k-mesh) on 4 vCPUs (AMD EPYC).", "r²SCAN single point (2 atoms, 17×17×17 k-mesh): 4 s on 4 vCPUs (AMD EPYC).", "Together these used 48 vCPU-seconds."]}}